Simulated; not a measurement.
{"formula": "Ca3P4O13", "space_group": "C2/c", "property": "spin–orbit splittings at the band edges", "method": {"name": "r²SCAN with spin–orbit coupling", "program": "dft", "known_error": "In our tests on 11 semiconductors with no atom heavier than tellurium, r²SCAN's split-off energies were typically 5% under the measured ones (in Carrier and Wei, arXiv:cond-mat/0403409), while its gaps are usually too narrow, and its spin splittings have had only one test against measurement (Sakano et al., arXiv:1205.3005)."}, "notes": ["The bands, and so the gap, were made self-consistent with spin–orbit coupling, with no atom moved.", "The crystal has an inversion, which with time reversal keeps every level twofold, so no band's spins are split.", "Coordinates of k are in the reciprocal axes of the conventional cell.", "The remaining notes are on the crystal's structure and ground state.", "The gap in r²SCAN is typically 20 to 30% too narrow, by our tests."], "values": {"r²SCAN_gap_without_the_coupling_eV": 6.1, "r²SCAN_gap_with_the_coupling_eV": 6.1, "valence_top_at": "near k = (0.04, 0.04, 0.37)", "conduction_bottom_at": "Γ", "valence_spin_splitting_meV": 0, "valence_spin_splitting_coefficient_α_eV_Å": 0, "conduction_spin_splitting_meV": 0, "conduction_spin_splitting_coefficient_α_eV_Å": 0}, "structure": {"cell": {"a": 13.632, "b": 8.175, "c": 9.371, "beta": 108.43}, "sites": [["Ca", "4e", 0, 0.0724, 0.25], ["Ca", "8f", 0.2059, 0.2031, 0.6871], ["P", "8f", 0.0852, 0.196, 0.9802], ["P", "8f", 0.1099, 0.473, 0.3546], ["O", "4e", 0, 0.4066, 0.25], ["O", "8f", 0.0271, 0.1438, 0.5829], ["O", "8f", 0.0822, 0.3937, 0.9546], ["O", "8f", 0.1489, 0.1155, 0.8932], ["O", "8f", 0.1286, 0.178, 0.1495], ["O", "8f", 0.1585, 0.3266, 0.4448], ["O", "8f", 0.1703, 0.4604, 0.7597]], "relaxed_in": "r²SCAN", "starting_structure": "a calculated one from the Open Quantum Materials Database"}, "ground_state": {"method": "r²SCAN", "program": "dft", "energy_above_hull_meV_per_atom": 26, "magnetic_order": "none"}, "notes_on_the_results": {"notes": ["Without the coupling, neither edge is a threefold level that lies clear of the other bands, so no split-off energy is given."]}, "run_times": {"this_property": ["r²SCAN+SOC single point with band energies (40 atoms, 24 k-points, with a search for the band edges over many further k-points): 37 s on 16 vCPUs (AMD EPYC)."]}}